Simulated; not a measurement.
{"formula": "Pd7As2Te", "space_group": "I4/mmm", "property": "optical response and colour of a metal", "method": {"name": "r²SCAN", "program": "dft", "known_error": "In our tests on 21 metals, its reflectance near 633 nm missed the measured one by 4 percentage points in the median, but by 19 to 28 in copper, TiN and AuAl₂, and in an earlier test by 38 in VN."}, "notes": ["The spectrum is that of independent particles, without local fields or spin–orbit coupling. The free electrons' damping isn't calculated, but taken as 0.1 eV. The transitions between bands are smeared by 0.1 eV, and their lifetimes, which would smooth peaks and dips, are left out.", "A reflectance is a flat surface's at normal incidence, and the colour is that of its mirror reflection in daylight. They and ε are means over polarisations. The film is free-standing and has that mean ε, and the sunlight is AM1.5G. The sphere is far smaller than the wavelength, and a value for a range is a mean over photon energy. The dip is the lowest clear local minimum from 390 to 750 nm, and its place is only rough.", "The lowest plasmon is taken as the first energy at which ε₁ rises through zero with an ε₂ under 2, or under 5 if that zero is sharp. The strongest peak of energy loss can lie far higher. Over 8 eV ε₁ often grazes zero, so the plasmon can be many eV wide, and another zero could have counted. Its energy hasn't been tested against measurement."], "structure": {"cell": {"a": 4.12, "c": 19.812}, "sites": [["Pd", "2a", 0, 0, 0], ["Pd", "4d", 0, 0.5, 0.25], ["Pd", "8g", 0, 0.5, 0.104], ["As", "4e", 0, 0, 0.1731], ["Te", "2b", 0, 0, 0.5]], "relaxed_in": "r²SCAN", "starting_structure": "a calculated one from the Alexandria database"}, "values": {"unscreened_plasma_energy_of_free_electrons_eV": 4.06, "least_unscreened_plasma_energy_over_polarisations_eV": 1.8, "polarisation_of_plasmon_and_onset": "across c", "lowest_plasmon_eV": 12.51, "interband_onset_eV": null, "reflectance_percent": {"450 nm": 42, "550 nm": 49, "633 nm": 55, "650 nm": 56}, "permittivity_at_633_nm": {"ε1": -4.4, "ε2": 14}, "dip_in_reflectance": {"wavelength_nm": 470, "reflectance_percent": 41}, "interband_ε2": {"0.5 eV": 100, "0.75 eV": 56, "1 eV": 50, "1.25 eV": 24, "1.5 eV": 19, "2 eV": 14, "3 eV": 12, "5 eV": 6.0}, "plasmonic_quality_−ε1/ε2_at_633_nm": 0.31, "colour_CIELAB": {"L*": 76, "a*": 3, "b*": 7, "C*": 8}, "sunlight_absorbed_by_an_opaque_piece_percent": 39, "daylight_through_a_10_nm_film_percent": 35, "width_of_hyperbolic_range_eV": 0.03, "absorption_of_a_small_sphere_in_water_um2_per_um3": {"400 to 700 nm": 20, "700 to 1350 nm": 5.8}, "mean_interband_ε2_from_800_to_2500_nm": 45}, "ground_state": {"method": "r²SCAN", "program": "dft", "energy_above_hull_meV_per_atom": 55, "magnetic_order": "none"}, "notes_on_the_results": {"notes": ["The free electrons' plasma energy is 4.06 eV (4.8 across c and 1.8 along c). The plasmon is given for light polarised across c, where the crystal conducts best. That polarisation's ε₁ first rises through zero at 2.48 eV, but with an ε₂ of 9.8 that is too damped to count as a plasmon. The lowest zero that is sharp, or has little loss, is the plasmon at 12.51 eV.", "For light polarised across c, the ε₂ of the transitions between bands is already over 1 at 0.3 eV, the lowest energy that is looked at, so no onset is given. A clear window, in which it stays under 1 just above the plasmon, is looked for only where the plasmon lies under 5 eV.", "At 633 nm, depending on the polarisation, it reflects 55% across c and 57% along c, a contrast of 2 points.", "The absorption of a small sphere of it in water has no strong, clear peak between 0.5 and 5 eV, but rises to 74 μm² per μm³ by 5 eV. The sphere's plasmon needs ε₁ near −3.5 and a small ε₂.", "From 0.3 eV, the lowest energy that is looked at, to 0.95 eV, ε₁ is negative for one polarisation and positive for another, and that is the widest of several such stretches. But to count as hyperbolic it has to be larger in size than ε₂ in both, and no such range is 0.05 eV wide. Within that stretch it comes nearest at 0.34 eV, where ε is −126 + 112i across c and 79 + 74i along c."]}, "run_times": {"this_property": ["r²SCAN single point with independent-particle optics (10 atoms, 512 k-points, 176 bands, k·p interpolation between the k-points): 3.5 min on 4 vCPUs (AMD EPYC)."]}}